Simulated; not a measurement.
{"formula": "RbF", "space_group": "Fm-3m", "property": "the optical frequencies, with the atoms that move in each", "method": {"name": "lattice dynamics at Γ, starting from the crystal as relaxed in vdW-DF2", "program": "VASP 6.6.1", "run_in": "vdW-DF2", "as_run": ["VASP calculated the vibrations at Γ from displacements in vdW-DF2, for the relaxed crystal."], "in_general": "The harmonic frequencies at the zone centre of the primitive cell are calculated in the ground state's own method and magnetic order, for a metal or an insulator. They leave out the longitudinal shift, anharmonicity and the rest of the zone, so they can't show that a crystal is stable. Against 15 or more crystals' measurements, r²SCAN's and HSE06's highest frequency was typically 2 or 3% off, more if soft. Our DFT code gives the force constants, or VASP the forces on displaced atoms, from which our own scripts take them. The scripts impose the crystal's symmetry and the acoustic sum rule, and find the modes."}, "notes": ["VASP calculated the vibrations at Γ from displacements in vdW-DF2, for the relaxed crystal."], "values": {"lowest_optical_vibration_at_Γ_in_cm⁻¹": 159, "highest_vibration_at_Γ_without_the_longitudinal_shift_in_cm⁻¹": 159}, "structure": {"cell": {"a": 5.732}, "sites": [["Rb", "4a", 0, 0, 0], ["F", "4b", 0.5, 0.5, 0.5]], "relaxed_in": "vdW-DF2", "starting_structure": "a measured one from the Crystallography Open Database"}, "notes_on_the_results": {"notes": ["Optical vibrations at Γ in cm⁻¹: 159 (×3). Its kinetic energy is 82% F and 18% Rb. In a polar crystal these are the transverse frequencies.", "Each element's frequency in cm⁻¹, if one of its atoms moved in every primitive cell, all in step, with the other atoms held, as a root mean square over sites and directions: Rb 68 and F 144. The root mean square of all the frequencies at Γ, with the three acoustic ones as zero, is 112 cm⁻¹."]}, "run_times": {"this_calculation": ["VASP, vdW-DF2 forces in one displaced cell for Γ phonons, 2 runs (2 atoms, 6×6×6 k-mesh): 20 to 27 s each on 16 vCPUs (AMD EPYC)."]}}